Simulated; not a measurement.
{"formula": "K2Si4O9", "space_group": "P6_3/m", "property": "electronic permittivity and Born charges", "method": {"name": "HSE06 perturbation theory, with the ions held, on the structure from r²SCAN", "program": "dft", "known_error": "In our tests of HSE06 on 19 crystals without moments, the electronic permittivity was typically 2% from the measured one, and at worst 35% too low."}, "notes": ["The indices and the reflectance, at normal incidence, hold well below the gap and above the vibrations, and the polarisability is by Clausius and Mossotti's relation. A single permittivity is a mean over directions, and the single index and the reflectance follow from the mean electronic permittivity. The principal indices are listed lowest first, and the birefringence is their spread.", "Tensors have x along a and y in the plane of a and b, and a Born tensor is that of the atom at its site's listed position, with a row for each direction of the field. An element's sites are numbered in the structure's order.", "The structure's stability wasn't tested in HSE06.", "The remaining notes are on the crystal's structure and ground state.", "The measured crystal that matches it was made under high pressure, and may be only metastable at normal pressure.", "The gap in r²SCAN is typically 20 to 30% too narrow, by our tests."], "values": {"electronic_permittivity": 2.57, "refractive_index": 1.6, "principal_refractive_indices": [1.6, 1.6, 1.61], "birefringence": 0.01, "reflectance_below_the_gap": 0.054, "electronic_polarisability_Å3_per_formula_unit": 14.8, "electronic_permittivity_tensor": [[2.56, 0, 0], [0, 2.56, 0], [0, 0, 2.59]], "born_charges_e": [{"site": "K", "mean": 1.23, "tensor": [[1.28, 0.01, 0], [-0.01, 1.28, 0], [0, 0, 1.12]]}, {"site": "Si1", "mean": 4.15, "tensor": [[3.87, -0.33, 0], [0.33, 3.87, 0], [0, 0, 4.69]]}, {"site": "Si2", "mean": 3.17, "tensor": [[3.38, 0.42, 0], [0.24, 3.06, 0], [0, 0, 3.08]]}, {"site": "O1", "mean": -1.76, "tensor": [[-1.54, -0.46, 0], [-0.41, -2.58, 0], [0, 0, -1.14]]}, {"site": "O2", "mean": -1.81, "tensor": [[-1.71, 0.36, -0.57], [0.32, -1.58, 0.36], [-0.51, 0.29, -2.13]]}]}, "measured": ["Measured on K2Si4O9 (amorphous): refractive index 1.495 (at 589 nm)."], "structure": {"cell": {"a": 6.615, "c": 9.532}, "sites": [["K", "4f", "1/3", "2/3", 0.0569], ["Si", "2b", 0, 0, 0], ["Si", "6h", 0.3652, 0.1307, 0.25], ["O", "6h", 0.4907, 0.4173, 0.25], ["O", "12i", 0.0212, 0.7896, 0.6061]], "relaxed_in": "r²SCAN", "starting_structure": "a measured one from the Crystallography Open Database"}, "ground_state": {"method": "r²SCAN", "program": "dft", "energy_above_hull_meV_per_atom": 0, "magnetic_order": "none"}, "run_times": {"this_property": ["HSE06 single point (30 atoms, 18 k-points): 20 s on 16 vCPUs (AMD EPYC).", "HSE06 DFPT permittivity and Born charges with their ground state (30 atoms, 18 k-points, further k-points of its own for the field's response): 56 s on 32 vCPUs (Intel Xeon).", "Together these used 35 vCPU-minutes."]}}